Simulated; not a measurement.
{"formula": "Na2MnNpS4", "space_group": "P2/m", "property": "relaxed structure and formation energy", "method": {"name": "r²SCAN", "program": "dft", "known_error": "On compounds of Pa to Cm in our tests, with or without rVV10, it missed over 50 measured formation enthalpies by 0.07 to 0.08 eV per atom and 147 volumes by 2.2% on average."}, "notes": ["A learned potential took the relaxation's first steps, and DFT finished it. No distortion of lower symmetry was looked for, except any that an order of spins or orbitals brings, so the crystal may be unstable against one.", "The values with spin–orbit coupling rest on a further run, with no atom moved and the spins started along c. All the others leave it out. With Pa to Cm we haven't tested the coupling's effect on the formation energy against measurement, and it can differ much between functionals and between programs.", "The hull is built from a list of measured and predicted phases of these elements, in the same method. Most of those were relaxed by a learned potential and then loosely by DFT, which in a few left the potential's cell as it was.", "In our tests the cohesive energies of 22 transition metals missed by 0.4 eV per atom on average, and a compound carries its elements' errors in proportion.", "In our tests the cohesive energies of Th to Cm missed by up to 1 eV per atom.", "A label such as Na1 counts that element's sites, in the structure's order.", "Our list of phases has no other structure of this formula, so none was compared.", "A partly filled 5f shell has several states in r²SCAN, and a calculation can end in one that is up to 0.1 eV per atom above the lowest, with another gap and another ranking of the magnetic orders.", "The moments on neptunium are the spins alone, without the orbital moment, which opposes the spin and is usually as large or larger. The real moments on neptunium, and their order, may be quite different, or they may vanish.", "Neptunium has no stable isotope, so this crystal is radioactive.", "r²SCAN can choose the wrong magnetic order, or give one to a crystal that really has none."], "structure": {"cell": {"a": 6.583, "b": 3.937, "c": 6.974, "beta": 108.48}, "sites": [["Na", "1a", 0, 0, 0], ["Na", "1e", 0.5, 0.5, 0], ["Mn", "1f", 0, 0.5, 0.5], ["Np", "1g", 0.5, 0, 0.5], ["S", "2m", 0.2351, 0, 0.7177], ["S", "2n", 0.2515, 0.5, 0.2722]], "relaxed_in": "r²SCAN", "before_relaxation": {"source": "a calculated one from the Alexandria database", "space_group": "P2/m", "cell": {"a": 6.585, "b": 3.902, "c": 7.014, "beta": 108.62}, "sites": [["Na", "1a", 0, 0, 0], ["Na", "1e", 0.5, 0.5, 0], ["Mn", "1f", 0, 0.5, 0.5], ["Np", "1g", 0.5, 0, 0.5], ["S", "2m", 0.2293, 0, 0.7129], ["S", "2n", 0.2514, 0.5, 0.2753]]}}, "values": {"formation_energy_eV_per_atom": -1.559, "energy_above_hull_meV_per_atom": 30, "cohesive_energy_eV_per_atom": 4.25, "band_gap_eV": 0.9, "gap_is_direct": false, "least_direct_gap_eV": 1.02, "density_g_per_cm3": 4.52, "volume_Å3_per_atom": 21.43, "magnetic_order": "antiferromagnetic", "kind_of_order_is_decided_in_this_method": true, "net_moment_μB_per_formula_unit": 0.0, "formation_energy_with_spin_orbit_eV_per_atom": -1.556, "band_gap_with_spin_orbit_eV": 0.86, "dimensions_of_bonding": 3, "is_polar": false, "nearest_neighbours_Å": {"Mn–S": 2.63, "Np–S": 2.65, "Na–S": 2.86}, "neighbours": {"Na1": "6 S (2 at 2.86 and 4 at 2.87 Å) [NaS₆ octahedron, angles 82 to 98°]", "Na2": "6 S (2 at 2.87 and 4 at 2.94 Å) [NaS₆ octahedron, angles 84 to 96°]", "Mn": "6 S (2 at 2.63 and 4 at 2.66 Å) [MnS₆ octahedron, angles 85 to 95°]", "Np": "6 S (2 at 2.65 and 4 at 2.73 Å) [NpS₆ octahedron]", "S1": "1 Np at 2.65 Å, 2 Mn at 2.66 Å and 3 Na (1 at 2.86 and 2 at 2.94 Å)", "S2": "1 Mn at 2.63 Å, 2 Np at 2.73 Å and 3 Na at 2.87 Å"}, "shortest_distances_of_other_pairs_Å": {"Na–Na": 3.84, "Mn–Np": 3.84, "Mn–Mn": 3.94, "Np–Np": 3.94, "Na–Mn": 3.96, "Na–Np": 3.96}, "lowest_mixture_of_other_formulas": [{"formula": "Na2NpS3", "space_group": "C2/m", "share_of_atoms": 0.75, "formation_energy_eV_per_atom": -1.746, "structure_is_by_analogy": true}, {"formula": "MnS", "space_group": "F-43m", "share_of_atoms": 0.25, "formation_energy_eV_per_atom": -1.12, "structure_is_from": "the Materials Project"}], "energy_above_that_mixture_meV_per_atom": 30}, "notes_on_the_results": {"notes": ["Through its 6 S, Na1 shares edges with 6 Na, 4 Mn and 2 Np, and corners with 6 Np. Through its 6 S, Na2 shares edges with 6 Na, 2 Mn and 4 Np, and corners with 6 Mn. Through its 6 S, Mn shares edges with 6 Na, 2 Mn and 4 Np, and corners with 6 Na. Through its 6 S, Np shares edges with 6 Na, 4 Mn and 2 Np, and corners with 6 Na.", "The formation energy is relative to bcc Na, antiferromagnetic δ-Mn (lower in r²SCAN than its usual form), α-Np and orthorhombic S₈.", "The MnS in the mixture lies 45 meV per atom below its usual form, which is in space group Fm-3m (COD 9008675).", "In its magnetic order, a distortion shifts atoms by up to 0.02 Å, which is averaged out in the structure that is given. Before that averaging, Mn has 6 S (2 at 2.63, 2 at 2.65 and 2 at 2.68 Å).", "Its gap is called direct or indirect in the zone of the magnetic cell, which is twice as large as the crystal's primitive cell and folds its bands. r²SCAN puts the filled 5f levels of neptunium too high and the empty ones too low, so the real gap may be much wider than r²SCAN's."]}, "run_times": {"relaxation_and_ground_state": ["The learned potential PET-OMat, first guess at the structure, which DFT may not use (8 atoms): 8 s on 4 vCPUs (AMD EPYC).", "r²SCAN single point, 7 runs (8 atoms, spin-polarised): from 43 s (54 k-points) to 77 s (120 k-points, light settings) on 4 vCPUs (Intel Xeon), summing to 7.4 min.", "r²SCAN single point, 12 runs (spin-polarised): from 26 s (16 atoms, 60 k-points, light settings) to 2.2 min (16 atoms, 120 k-points) on 16 vCPUs, summing to 9.3 min.", "r²SCAN relaxation, 3 runs (spin-polarised): from 52 s (8 atoms, 120 k-points, 5 steps) to 2.2 min (16 atoms, 60 k-points, 6 steps) on 16 vCPUs (Intel Xeon), summing to 5.0 min.", "r²SCAN single point with band energies, 3 runs (16 atoms, spin-polarised): from 72 s (40 k-points, bands at 12 k-points) to 1.9 min (120 k-points, bands at 38 k-points) on 16 vCPUs, summing to 4.5 min.", "r²SCAN+SOC single point with band energies (16 atoms, 40 k-points, bands at 12 k-points): 7.5 min on 16 vCPUs (Intel Xeon).", "Together these used 7.5 vCPU-hours."]}}